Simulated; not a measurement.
{"formula": "Tl2HgPuS4", "space_group": "P2/m", "property": "magnetic ground state among collinear orders", "method": {"name": "r²SCAN+rVV10", "program": "dft", "known_error": "On compounds of Ce, Yb and the actinides in our tests, it told rightly whether a magnet has a net moment or is an antiferromagnet in 29 of 41, and gave moments to 30 of 43 that have no magnetic order."}, "notes": ["The moments are spins alone, and a site's is that within a sphere whose radius is about 0.4 of its atom's shortest bond.", "A label such as S1 counts that element's sites, in the structure's order.", "The values with spin–orbit coupling rest on a further run, with no atom moved and the spins started along c. All the others leave it out. A small change in an actinide's spin doesn't show that the coupling matters little.", "A partly filled 5f shell has several states in r²SCAN, and a calculation can end in one that is up to 0.1 eV per atom above the lowest, with another gap and another ranking of the magnetic orders.", "The moments on plutonium are the spins alone, without the orbital moment, which opposes the spin and is usually as large or larger. The real moments on plutonium, and their order, may be quite different, or they may vanish. With five 5f electrons plutonium's real moment is about 1 μB at most, and with six it is zero, so a larger spin here doesn't mean a larger real moment.", "r²SCAN puts the filled 5f levels of plutonium too high and the empty ones too low, so the real gap may be much wider than r²SCAN's."], "caution": "Some of these results are doubtful; see the notes after them.", "structure": {"cell": {"a": 6.802, "b": 3.999, "c": 7.841, "beta": 109.19}, "sites": [["Tl", "1a", 0, 0, 0], ["Tl", "1e", 0.5, 0.5, 0], ["Hg", "1f", 0, 0.5, 0.5], ["Pu", "1g", 0.5, 0, 0.5], ["S", "2m", 0.2381, 0, 0.6978], ["S", "2n", 0.2836, 0.5, 0.2884]], "relaxed_in": "r²SCAN+rVV10", "starting_structure": "a calculated one from the Alexandria database"}, "values": {"magnetic_order": "antiferromagnetic", "kind_of_order_is_decided_in_this_method": true, "net_moment_μB_per_formula_unit": 0.0, "site_moments_μB": {"Pu": [4.11, -4.11], "S1": [0.06, -0.06]}, "with_spin_orbit": {"sizes_of_spin_moments_μB": {"Pu": 3.88}}, "without_it_on_the_same_k_points": {"sizes_of_spin_moments_μB": {"Pu": 4.11}}, "list_of_orders_from_another_structure_or_filling": [{"order": "the ground state's order (spins opposed in all of the Pu–Pu pairs at 3.98 Å, all at 6.90 Å and half at 7.81 Å)", "energy_meV_per_magnetic_atom": -8.7}, {"order": "spins opposed in all of the Pu–Pu pairs at 3.98 Å, all at 6.90 Å and all at 7.81 Å", "energy_meV_per_magnetic_atom": -6.9}, {"order": "spins opposed in all of the Pu–Pu pairs at 3.98 Å, all at 6.90 Å and none at 7.81 Å", "energy_meV_per_magnetic_atom": -6.7}, {"order": "spins opposed in all of the Pu–Pu pairs at 3.98 Å, none at 6.90 Å and all at 7.81 Å", "energy_meV_per_magnetic_atom": -5.4}, {"order": "parallel spins", "energy_meV_per_magnetic_atom": 0}]}, "ground_state": {"method": "r²SCAN+rVV10", "program": "dft", "energy_above_hull_meV_per_atom": 65}, "notes_on_the_results": {"notes": ["By their coarse meshes of k-points, the list's energies can be several meV off.", "The runs in the list of orders had another structure, spin state or filling of the orbitals than the ground state, so their energies don't measure the coupling of its spins.", "Spins are opposed in all of the Pu–Pu pairs at 4.00 Å.", "This is the lowest state found from 11 collinear starts. The list's distances and energies, per Pu, are from rougher runs with fewer k-points, on the structure to which parallel spins first relaxed. With the two compared states relaxed and with the full k-points, this state lies 4.3 meV per Pu below parallel spins. The list leaves out further states, from −4.5 up. In the list, the state at 0 is a metal.", "The ground state's band edges weren't searched for again with spin–orbit coupling, so its gap with that may be too wide.", "A run with spin–orbit coupling can settle in several states, so it was started both afresh and from the saved density of a run without the coupling. The start from the density gives the values with the coupling, since it ended 27 meV per Pu atom below the fresh start, which had a gap of 0.29 eV. These starts can't rule out a still lower state. Each run that read the density was on the DFT code, and its time includes a repeat of the run that saved it."]}}